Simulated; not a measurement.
{"formula": "VSBr", "space_group": "P2_1/m", "property": "relaxed structure and formation energy", "method": {"name": "r²SCAN+rVV10", "program": "dft", "known_error": "On layered crystals in our tests, it missed measured formation enthalpies by 0.08 eV per atom and volumes by 1.9% on average. Its competing phases and elements may have used any of our builds. Put on one zero, their energies agreed within 0.13 meV per atom in nine of ten, but about one magnetic run in fifty ended in another state."}, "notes": ["A learned potential took the relaxation's first steps, and DFT finished it. No distortion of lower symmetry was looked for, except any that an order of spins or orbitals brings, so the crystal may be unstable against one.", "The hull is built from a list of measured and predicted phases of these elements, in the same method. Most of those were relaxed by a learned potential and then loosely by DFT, which in a few left the potential's cell as it was.", "In our tests the cohesive energies of 22 transition metals missed by 0.4 eV per atom on average, and a compound carries its elements' errors in proportion.", "The formation energy is relative to bcc V, orthorhombic S₈ and solid Br₂.", "Without a U, the gap in r²SCAN+rVV10 of a compound with moments on an open d shell can be several times too narrow.", "r²SCAN+rVV10 can choose the wrong magnetic order, or give one to a crystal that really has none."], "caution": "Some of these results are doubtful; see the notes after them.", "structure": {"cell": {"a": 6.06, "b": 3.544, "c": 6.403, "beta": 108.48}, "sites": [["V", "2e", 0.1998, 0.25, 0.4954], ["S", "2e", 0.9943, 0.25, 0.7377], ["Br", "2e", 0.503, 0.25, 0.2661]], "relaxed_in": "r²SCAN+rVV10", "before_relaxation": {"source": "a calculated one from the Alexandria database", "space_group": "P2_1/m", "cell": {"a": 6.106, "b": 3.567, "c": 6.744, "beta": 99.77}, "sites": [["V", "2e", 0.1996, 0.25, 0.495], ["S", "2e", 0.9537, 0.25, 0.7161], ["Br", "2e", 0.5409, 0.25, 0.285]]}}, "values": {"formation_energy_eV_per_atom": -1.208, "energy_above_hull_meV_per_atom": 6, "cohesive_energy_eV_per_atom": 4.37, "band_gap_eV": 0.51, "gap_is_direct": false, "least_direct_gap_eV": 0.62, "density_g_per_cm3": 4.15, "volume_Å3_per_atom": 21.74, "magnetic_order": "ferromagnetic", "kind_of_order_is_decided_in_this_method": false, "net_moment_μB_per_formula_unit": 2.0, "dimensions_of_bonding": 2, "is_polar": false, "nearest_neighbours_Å": {"V–S": 2.28, "V–Br": 2.64}, "neighbours": {"V": "3 S (1 at 2.28 and 2 at 2.37 Å), 3 Br (2 at 2.64 and 1 at 2.69 Å) and 2 V at 3.02 Å [VS₃Br₃ octahedron, angles 82 to 99°]", "S": "3 V (1 at 2.28 and 2 at 2.37 Å)", "Br": "3 V (2 at 2.64 and 1 at 2.69 Å)"}, "lowest_mixture_of_other_formulas": [{"formula": "VBr3", "space_group": "R-3", "share_of_atoms": 0.444, "formation_energy_eV_per_atom": -1.164, "structure_is_by_analogy": true}, {"formula": "V5S8", "space_group": "C2/m", "share_of_atoms": 0.361, "formation_energy_eV_per_atom": -1.218, "structure_is_from": "the Materials Project"}, {"formula": "V3S4", "space_group": "C2/m", "share_of_atoms": 0.194, "formation_energy_eV_per_atom": -1.323, "structure_is_from": "the Materials Project"}], "energy_above_that_mixture_meV_per_atom": 6}, "notes_on_the_results": {"notes": ["Another state ties with parallel spins, which are shown by convention.", "Through its 3 S and 3 Br, V shares edges with 6 V.", "The strongest bonds, judged by their lengths, form layers, and the shortest contact between those is S–S at 3.78 Å.", "Another structure of this formula, one built by analogy with a form of CrSBr, in space group Pmmn, lies 54 meV per atom above the crystal.", "The magnetic order is undecided, since the lowest states are too close to rank with confidence.", "The gap depends on the order: in r²SCAN+rVV10 and on the same k-points, another state, with opposed spins and no net moment, has a gap that is 0.16 eV wider.", "The band gap is indirect, from the zone-boundary point k = (0.5, 0, −0.5) to the zone-boundary point k = (0, 0, 0.5). Both edges of the gap belong to the majority spin. The least direct gap within one spin lies at the zone-boundary point k = (0, 0, 0.5). Here k is in the reciprocal axes of the conventional cell."]}, "run_times": {"relaxation_and_ground_state": ["The learned potential PET-OMat, first guess at the structure, which DFT may not use (6 atoms): 11 s on 4 vCPUs (AMD EPYC).", "r²SCAN+rVV10 single point, 5 runs (6 atoms): from 9 s (140 k-points, light settings) to 25 s (140 k-points, spin-polarised, light settings) on 4 vCPUs (Intel Xeon), summing to 77 s.", "r²SCAN+rVV10 single point, 19 runs (spin-polarised): from 4 s (12 atoms, 64 k-points, light settings) to 20 s (6 atoms, 294 k-points, light settings) on 16 vCPUs, summing to 2.9 min.", "r²SCAN+rVV10 relaxation, 8 runs: from 6 s (6 atoms, 140 k-points, spin-polarised, 2 steps) to 22 s (6 atoms, 320 k-points, 7 steps) on 16 vCPUs, summing to 1.9 min.", "r²SCAN+rVV10 single point with band energies, 3 runs (6 atoms, 288 k-points, spin-polarised): from 9 s (bands at 21 k-points) to 12 s (bands at 272 k-points) on 16 vCPUs (Intel Xeon), summing to 30 s.", "Together these used 91 vCPU-minutes."]}}